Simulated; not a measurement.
{"formula": "KCdSb", "space_group": "P4/nmm", "property": "point defect", "of": {"defect": "interstitial Cd"}, "method": {"name": "HSE06 supercell at one k-point, with the atoms held where r²SCAN+rVV10 left them after a search in PBEsol, and corrected for its size", "program": "VASP 6.6.1, with our DFT code for the band gap and the permittivities, and pydefect 0.10.1 for the correction", "known_error": "This sort of defect wasn't checked systematically, but donors' levels deeper than 0.1 eV were 0.3 eV from measured ones on average, and anion vacancies' 0.5 eV; those tests had no host whose gap r²SCAN closes."}, "notes": ["Charges from +2 to 0 were calculated, in a supercell of 48 atoms whose images lie 12.6 Å apart. There, at one mean-value k-point, away from Γ, VASP relaxed seven defect structures with PBEsol, and then, with r²SCAN+rVV10, the best at each charge that the defect held. A relaxation stops, often at its first step in the second functional, once it is predicted to gain under 4 meV more in the first or 8 meV in the second, and that gain is counted. One that runs out of steps may have up to 50 meV left. The size correction (after Kumagai and Oba) uses a static permittivity of 9.7 to 19.0 by axis, from our DFT code's perturbation theory with r²SCAN. That functional gives this crystal a direct gap of only 0.08 eV, so the permittivity is a rough one, from a coarse k-mesh that avoids the points of high symmetry.", "Each charge's spin was chosen at a k-point that splits degenerate levels, and in PBEsol unless another came close there, so a higher one may be the true one. Only its likeliest places were calculated, so a lower one may have been missed. Only the nearest neighbours are listed, so longer bonds may be left out.", "The remaining notes are on the crystal's structure and ground state.", "A real form can lie above another if it is made at high pressure or temperature. DFT can also misrank two forms, as r²SCAN puts rutile above anatase, and hcp Co above bcc."], "caution": "Some of these results are doubtful; see the notes after them.", "values": {"host_band_gap_eV": 0.37, "stable_charges": [1, 0], "further_charges_may_be_stable": true, "transition_levels": [{"charges": "+1/0", "above_valence_band_eV": 0.3, "below_conduction_band_eV": 0.07}]}, "structure": {"origin_choice": 2, "cell": {"a": 4.786, "c": 8.218}, "sites": [["K", "2c", 0.25, 0.25, 0.3431], ["Cd", "2a", 0.75, 0.25, 0], ["Sb", "2c", 0.25, 0.25, 0.7877]], "relaxed_in": "r²SCAN+rVV10", "starting_structure": "a calculated one from the Materials Project"}, "ground_state": {"method": "r²SCAN+rVV10", "program": "our DFT code", "energy_above_hull_meV_per_atom": 6, "magnetic_order": "none"}, "notes_on_the_results": {"notes": ["VASP then ran HSE06 on three of the defect's structures and on the perfect cell, with the atoms held. Those are the states that were stable in r²SCAN or might become so, and the hybrid hasn't tested any other charge. The valence-band top is the perfect cell's highest level, moved by r²SCAN's step from its k-point to the true top, and the gap of 0.4 eV is HSE06's by our DFT code. Spin–orbit coupling is left out, and may narrow that gap by up to a few tenths of an eV.", "As the Fermi level rises through the gap, the defect's charge goes from +1 to 0. (+1/0) lies 0.30 eV above the valence-band top and 0.07 eV below the conduction-band bottom. No negative state was found to be stable in the gap.", "Counting from the valence-band top, the study from r²SCAN+rVV10's energies, in the same gap, has (+1/0) at 0.22 eV.", "At a charge of +1, with one unpaired electron, it has 4 K at 3.09 Å and 4 Sb at 3.20 Å. At a charge of 0, it has 4 K at 3.05 Å and 4 Sb at 3.28 Å.", "No run was made at a negative charge, since the search stops where PBEsol shows no level of the defect's own for more electrons, so such a state isn't ruled out.", "In r²SCAN+rVV10 the crystal's bands meet or nearly do, so its step to the valence-band top is rough.", "The remaining notes are on the crystal's structure and ground state.", "The crystal lies 6 meV per atom above another structure of this formula, one built by analogy with a form of NaCdSb, in space group Pnma.", "In r²SCAN+rVV10, a gap as narrow as this crystal's is often half the real one, or less."]}, "run_times": {"this_property": ["Our DFT code, r²SCAN single point, 2 runs (6 atoms): 9 s (75 k-points) and 17 s (486 k-points) on 4 vCPUs.", "Our DFT code, r²SCAN single point with band energies, 4 runs (6 atoms, 256 k-points): from 11 s (bands at 4 k-points) to 20 s (bands at 126 k-points) on 4 vCPUs (AMD EPYC), summing to 58 s.", "Our DFT code, HSE06 single point with band energies, 6 runs (6 atoms, 72 k-points): from 50 s (bands at 3 k-points) to 77 s (bands at 6 k-points) on 16 vCPUs (AMD EPYC), summing to 6.1 min.", "Our DFT code, r²SCAN single point with band energies (6 atoms, 108 k-points, bands at 4 k-points): 6 s on 4 vCPUs (AMD EPYC).", "Our DFT code, r²SCAN DFPT permittivity and Born charges with their ground state (6 atoms, 75 k-points): 4.0 min on 4 vCPUs (AMD EPYC).", "Our DFT code, r²SCAN DFPT Γ-point phonons with their ground state (6 atoms, 75 k-points): 8.1 min on 4 vCPUs (AMD EPYC).", "pydefect, finite-size charge corrections, 9 runs: 2 to 3 s each on 4 vCPUs, summing to 19 s.", "Its runs, timed or not, include those on the perfect crystal, and the semilocal search for the defect's structures."]}}